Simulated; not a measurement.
{"formula": "LaTmO3", "space_group": "Pnma", "property": "point defect", "of": {"defect": "La on Tm's site"}, "method": {"name": "HSE06 supercell at one k-point, with the atoms held where r²SCAN left them after a search in PBEsol, and corrected for its size", "program": "VASP 6.6.1, with our DFT code for the band gap and the permittivities, and pydefect 0.10.1 for the correction"}, "notes": ["Charges from +2 to −4 were calculated, in a supercell of 80 atoms whose images lie 11.7 Å apart. There, at one mean-value k-point, away from Γ, VASP relaxed 30 defect structures with PBEsol, and then, with r²SCAN, the best at each charge that the defect held. A relaxation stops, often at its first step in the second functional, once it is predicted to gain under 4 meV more in the first or 8 meV in the second, and that gain is counted. One that runs out of steps may have up to 50 meV left. The size correction (after Kumagai and Oba) uses a static permittivity of 27 to 38 by axis.", "An electron that might trap itself beside it wasn't sought.", "The remaining notes are on the crystal's structure and ground state.", "Tm is calculated as trivalent, with its 4f electrons held in the core, so their moment and levels are left out. Its PAW file is pslibrary's, regenerated with an added f projector that was set by agreement with VASP.", "Tm's empty 4f level may really lie below the conduction band, and narrow the gap.", "The gap in r²SCAN is usually too narrow, unless a real 4f level lies inside it."], "caution": "Some of these results are doubtful; see the notes after them.", "values": {"stable_charges": null, "transition_levels": null}, "structure": {"cell": {"a": 6.017, "b": 8.394, "c": 5.828}, "sites": [["La", "4c", 0.0487, 0.25, 0.4854], ["Tm", "4a", 0, 0, 0], ["O", "4c", 0.4485, 0.25, 0.6212], ["O", "8d", 0.196, 0.5645, 0.6944]], "relaxed_in": "r²SCAN", "starting_structure": "a calculated one from the Materials Project"}, "ground_state": {"method": "r²SCAN", "program": "our DFT code", "energy_above_hull_meV_per_atom": 0, "magnetic_order_without_4f_moments": "none"}, "notes_on_the_results": {"notes": ["VASP then ran HSE06 on seven of the defect's structures and on the perfect cell, with the atoms held. Those are the states that were stable in r²SCAN or might become so, with any other spin that lay lowest in PBEsol but that neither of the two could hold, and the hybrid hasn't tested any other charge. The valence-band top is the perfect cell's highest level, moved by r²SCAN's step from its k-point to the true top, and the gap of 6.4 eV is HSE06's by our DFT code. The 4f electrons of Tm are held in the core, so any band edge, level or trapping that they would bring is left out.", "Its levels in HSE06 aren't settled, since the study in r²SCAN, with self-interaction taken out, traps a hole on it, and the hybrid binds it less than that study does, and by under 0.6 eV if at all, on a structure from that study.", "Counting from the valence-band top, the study from r²SCAN's energies, in the same gap, has (+2/+1) unsettled at 0.10 eV; (+1/0) at 0.57 eV; (0/−1) at 5.42 eV; (−1/−2) at 5.52 eV; (−2/−3) at 5.61 eV; (−3/−4) at 5.81 eV. That study's energy at a charge of +1 isn't plain r²SCAN's, whose self-interaction tends to spread a carrier. The trapped hole's energy is taken from its orbital, as calculated in the same structure without that carrier. Not all of that study's levels are settled.", "These further numbers aren't settled. By HSE06's own states, at +2, +1, 0, −1, −2, −3 and −4, the metastable (+1/0) lies 0.28 eV above the valence-band top, (+2/0) lies 0.44 eV above the valence-band top, (0/−1) lies 0.97 eV below the conduction-band bottom, (−1/−2) lies 0.83 eV below the conduction-band bottom, (−2/−3) lies 0.77 eV below the conduction-band bottom and (−3/−4) lies 0.50 eV below the conduction-band bottom.", "The remaining notes are on the crystal's structure and ground state.", "Learned potentials relaxed some other structures of this formula and put them higher, and DFT didn't calculate them, so one may still be lower."], "on_the_method": {"known_error": "This sort of defect wasn't checked systematically, but donors' levels deeper than 0.1 eV were 0.3 eV from measured ones on average, and anion vacancies' 0.5 eV."}}, "run_times": {"this_property": ["Our DFT code, r²SCAN single point (20 atoms, 36 k-points): 16 s on 4 vCPUs (Intel Xeon Platinum 8259CL).", "Our DFT code, HSE06 single point with band energies (20 atoms, 24 k-points, bands at 2 k-points): 2.2 min on 16 vCPUs (Intel Xeon).", "Our DFT code, r²SCAN single point with band energies (20 atoms, 64 k-points, bands at 4 k-points): 24 s on 4 vCPUs (Intel Xeon 6975P-C).", "Our DFT code, r²SCAN DFPT Γ-point phonons, permittivity and Born charges with their ground state (20 atoms, 36 k-points, 144-point k-mesh for the field's response in a reduced basis): 3.9 min on 16 vCPUs (AMD EPYC).", "pydefect, finite-size charge corrections, 44 runs: 2 to 5 s each on 4 vCPUs, summing to 1.8 min.", "Its runs, timed or not, include those on the perfect crystal, and the semilocal search for the defect's structures."]}}